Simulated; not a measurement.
{"formula": "CaNb2O6", "space_group": "Pbcn", "property": "relaxed structure and ground state", "method": {"name": "r²SCAN+D4", "program": "dft", "in_general": "The crystal is relaxed with density functional theory in a plane-wave PAW code, using r²SCAN+D4, with spin. That is r²SCAN, a meta-GGA functional, with the D4 correction for dispersion forces. DFT starts from a learned potential's guess (PET-MAD or PET-OMat) where that lies near the starting structure, and from the starting structure too where the guess goes far. A few collinear magnetic orders are tried wherever a moment survives, and the relaxation keeps the starting symmetry unless such an order lowers it. All this is at 0 K, for perfectly ordered crystals, without zero-point energy, spin–orbit coupling or a Hubbard U. D4 adds an attraction between pairs of atoms, whose strength goes by their elements, their numbers of neighbours and their estimated charges, and a term for triples. For many elements the pairs' strength can change abruptly with the number of neighbours, which put steps of up to 40 meV per atom in the energies of their measured crystals as we scaled the cells. Such steps turned up with Be, Na, Mg, K, Ca, Cr, Mn, Fe, Co, Ni, Rb, Sr, Tc, Ru, Pd, In, Sn, Cs, Ba, Eu, Re, Os, Tl and Pb, though seldom with some of them. Smaller ones, of up to about 7 meV per atom, also turned up with some of the other elements, most often Mo and W."}, "notes": ["The dispersion term of r²SCAN+D4 can change abruptly with an atom's number of neighbours. As we scaled measured crystals' cells, this put steps of up to 25 meV per atom in the energies of some with Ca. We didn't check this crystal or its elements' references for such a step. One could make its cell and energy wrong."], "structure": {"cell": {"a": 14.973, "b": 5.752, "c": 5.207}, "sites": [["Ca", "4c", 0, 0.2238, 0.25], ["Nb", "8d", 0.1649, 0.3129, 0.6994], ["O", "8d", 0.0884, 0.0962, 0.5935], ["O", "8d", 0.099, 0.4314, 0.9888], ["O", "8d", 0.2428, 0.3609, 0.3753]], "relaxed_in": "r²SCAN+D4", "starting_structure": "a measured one from the Crystallography Open Database", "before_relaxation": {"space_group": "Pbcn", "cell": {"a": 14.926, "b": 5.752, "c": 5.204}, "sites": [["Ca", "4c", 0, 0.2244, 0.25], ["Nb", "8d", 0.1653, 0.3166, 0.7013], ["O", "8d", 0.0893, 0.0997, 0.596], ["O", "8d", 0.1003, 0.428, 0.9944], ["O", "8d", 0.2424, 0.3649, 0.3734]]}}, "values": {"volume_Å3_per_atom": 12.46, "density_g_per_cm3": 4.77, "formation_energy_eV_per_atom": -3.171, "band_gap_eV": 4.21, "least_direct_gap_eV": 4.3, "magnetic_order": "none"}, "measured": ["Measured at an unlisted temperature: a = 14.926 Å, b = 5.752 Å and c = 5.204 Å (Cummings and Simonsen, American Mineralogist 55, 90, 1970; COD 9000191). The relaxed volume is 0.4% larger. In the measured cell, the relaxed fractional coordinates put every atom within 0.04 Å of its measured place."], "notes_on_the_results": {"notes": ["Relaxed CaNb₂O₆: space group Pbcn, 36 atoms in the primitive cell, 12.46 Å³ per atom, 4.77 g/cm³", "Neighbours: Ca has 8 O (4 at 2.34, 2 at 2.41 and 2 at 2.77 Å). Nb has 6 O (5 at 1.78 to 2.08 and 1 at 2.39 Å) [NbO₆ octahedron, uneven bonds, angles 71 to 104°]. O1 has 1 Nb at 1.78 Å and 2 Ca at 2.34 and 2.41 Å. O2 has 2 Nb at 1.93 and 2.08 Å (115° apart) and 2 Ca at 2.34 and 2.77 Å. O3 has 3 Nb (1 at 1.94, 1 at 2.07 and 1 at 2.39 Å, the nearest two 136° apart). The shortest Nb–Nb distance is 3.38 Å, Ca–Nb 3.44 Å and Ca–Ca 3.66 Å.", "Formation energy: −3.171 eV per atom, from fcc Ca (space group Fm-3m), bcc Nb (space group Im-3m) and O₂ molecules.", "Magnetism: no moments survive from a start with parallel spins.", "Band gap (r²SCAN+D4): 4.21 eV, indirect, from a point near k = (0, 0, 0.32) to Γ. The least direct gap is 4.30 eV, at Γ. Here k is in the reciprocal axes of the conventional cell."]}, "run_times": {"this_calculation": ["r²SCAN+D4 single point, 2 runs (36 atoms): 17 s (100 k-points) and 43 s (24 k-points, spin-polarised) on 16 vCPUs (AMD EPYC).", "r²SCAN+D4 relaxation (36 atoms, 24 k-points, 7 steps): 73 s on 16 vCPUs (AMD EPYC).", "r²SCAN+D4 single point with band energies, 2 runs (36 atoms, 24 k-points): 10 s (bands at 11 k-points) and 13 s (bands at 48 k-points) on 16 vCPUs (AMD EPYC).", "Together these used 42 vCPU-minutes."]}}